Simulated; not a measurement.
{"formula": "BaAgAu10", "space_group": "Pmmm", "property": "Mössbauer parameters", "of": {"nucleus": "197Au"}, "method": {"name": "r²SCAN", "program": "dft", "known_error": "Those of linear gold(I) were 11 to 38% too small, and those of square-planar gold(III) up to 1.9 mm/s off, most of all where the measured one is near zero."}, "notes": ["Spin–orbit coupling is left out, which can move the gradients at and beside Au. In our tests it moved some heavy elements' by next to nothing, and Bi's in Bi₂Se₃ by over half.", "Where the asymmetry is near 1, the signs and Vzz's axis say little."], "values": {"sites": {"Au1": {"isomer_shift_mm_per_s": null, "quadrupole_splitting_mm_per_s": 2.61, "Vzz_1e21_V_per_m2": 23.0, "asymmetry": 0.67, "Vzz_axis": "along b"}, "Au2": {"isomer_shift_mm_per_s": null, "quadrupole_splitting_mm_per_s": -3.3, "Vzz_1e21_V_per_m2": -30.6, "asymmetry": 0.32, "Vzz_axis": "along c"}, "Au3": {"isomer_shift_mm_per_s": null, "quadrupole_splitting_mm_per_s": -1.99, "Vzz_1e21_V_per_m2": -18.6, "asymmetry": 0.19, "Vzz_axis": "along a"}, "Au4": {"isomer_shift_mm_per_s": null, "quadrupole_splitting_mm_per_s": -2.42, "Vzz_1e21_V_per_m2": -22.2, "asymmetry": 0.39, "Vzz_axis": "along a"}, "Au5": {"isomer_shift_mm_per_s": null, "quadrupole_splitting_mm_per_s": 2.94, "Vzz_1e21_V_per_m2": 24.8, "asymmetry": 0.87, "Vzz_axis": "at 62° to its shortest bond (to Au)"}}}, "structure": {"cell": {"a": 4.666, "b": 5.565, "c": 9.701}, "sites": [["Ba", "1a", 0, 0, 0], ["Ag", "1g", 0, 0.5, 0.5], ["Au", "1d", 0.5, 0, 0.5], ["Au", "1f", 0.5, 0.5, 0], ["Au", "2q", 0, 0, 0.3481], ["Au", "2r", 0, 0.5, 0.2027], ["Au", "4v", 0.5, 0.2471, 0.2492]], "relaxed_in": "r²SCAN", "starting_structure": "a calculated one from the Alexandria database"}, "ground_state": {"method": "r²SCAN", "program": "dft", "energy_above_hull_meV_per_atom": 36, "magnetic_order": "none"}, "notes_on_the_results": {"notes": ["The parameters are for atoms at rest. Velocities are for the γ ray of 77.3 keV. The splitting has the sign of eQVzz, for the ground level's tabulated quadrupole moment Q of +547 mb (Stone, IAEA, INDC(NDS)-0833, 2021). A site's number counts its element's sites in the structure's order.", "At Au1 the isomer shift comes out as +0.67 mm/s.", "At Au2 the isomer shift comes out as +1.34 mm/s.", "At Au3 the isomer shift comes out as +0.63 mm/s.", "At Au4 the isomer shift comes out as +1.74 mm/s.", "At Au5 the isomer shift comes out as +1.05 mm/s.", "By Löwdin's projections in the DFT code, Au1's d orbitals hold 9.76 electrons, and dxy + dx²−y² − (dxz + dyz)/2 − dz² is −0.07, with z along the axis of Vzz; Au2's d orbitals hold 9.75 electrons, and dxy + dx²−y² − (dxz + dyz)/2 − dz² is +0.04, with z along the axis of Vzz; Au5's d orbitals hold 9.73 electrons, and dxy + dx²−y² − (dxz + dyz)/2 − dz² is −0.04, with z along the axis of Vzz. These counts move charge from anions to cations, so they compare only between sites with like neighbours, and to about 0.03 electron. A positive imbalance makes Vzz more positive, but uneven p orbitals, which aren't counted, often outweigh it.", "The isomer shift is against a source in Pt, from the density at the nucleus by a straight line that is fitted to the measured shifts of 12 sites. It misses those by nearly a fifth of their range, so the shift isn't given as a value."]}, "run_times": {"this_property": ["r²SCAN single point with electric field gradients (12 atoms, 770 k-points): 2.1 min on 4 vCPUs (Intel Xeon).", "r²SCAN single point with electric field gradients on a coarser k-mesh as a check (12 atoms, 378 k-points): 55 s on 4 vCPUs (Intel Xeon).", "r²SCAN single point (12 atoms, 378 k-points): 27 s on 16 vCPUs (Intel Xeon).", "Together these used 19 vCPU-minutes."]}}